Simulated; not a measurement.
{"property": "binding energies and charge levels of a defect pair", "host": "β-Ga₂O₃", "formula": "Ga2O3", "space_group": "C2/m", "defect": "Ge on a site of Ga next to Zn on a site of Ga", "symbol": "Ge_Ga–Zn_Ga", "method": "The defects' values and the gaps are calculated by DFT, and not measured. The main ones are the hybrid HSE06's, with PBE0's and r²SCAN's beside them where those were obtained. The program is the DFT code, a plane-wave PAW code, at 420 eV, with one mean-value k-point in each supercell. In every functional the cell is held at r²SCAN's lattice, and the host's sites and the distances between them are r²SCAN's. At each charge r²SCAN relaxed many starts in the small cell (sites, bonds made or broken, spins and random moves), and the best of those in the main cell. HSE06 then relaxed the best few at the charges that might be stable, with further starts where a carrier might settle on one atom. PBE0, whose gap is wider, relaxed HSE06's lowest states again. Charged cells have Kumagai and Oba's correction (Phys. Rev. B 89, 195205), by our own code, with the static permittivity. Band edges are the perfect crystal's in the same functional, a hybrid's from a coarse mesh plus r²SCAN's change to a fine one, and they aren't shifted to the measured gap. As a check of the size, r²SCAN's lowest structures were relaxed again in the large cell. There is no spin–orbit coupling, dispersion term or vibrational energy. Each run's spin is collinear and fixed. Open shells with no net spin were tried only on dangling bonds in a covalent crystal, or where some moments had turned over by themselves. Holes on separate anions were mostly tried only with parallel spins, so their net spin is undecided.", "known_error": "Against 60 measured levels of pairs, most of them in Si and none a deep one in an oxide, this method's HSE06 missed by 0.09 eV on average and by at most 0.42, so close levels or spins may be in the wrong order, and 14 of the 60 came out metastable or at or beyond a band's edge. Against 18 measured binding energies HSE06 missed by 0.21 eV on average and by at most 0.74, nearly always binding too strongly. Other functionals' values weren't checked against measurements. Levels in wide-gap oxides and nitrides are probably less sure, since they move with the share of exact exchange. The large cell moved about 95% of r²SCAN's levels and bindings by 0.09 eV or less, though it tends to move a layered host's further. Searching 61 defects again, with three times the random moves, found a lower state in HSE06 for 5 of them, by 0.2 to 0.5 eV, and at 7 of 183 stable charges.", "definitions": "The two parts are nearest neighbours of their kinds of site, and an interstitial lies beside its partner or on an atom beside it. A binding energy is the separate parts' energy less the pair's, so it's positive where they attract. At a fixed charge the parts share it in the cheapest way that their counted states allow, which may leave a hole (h⁺) or an electron (e⁻) to the crystal. At a given Fermi level each has its own stable charge, and electrons come and go at that level. A neutral defect is the lowest of its neutral state and its charged ones with their carriers given to the crystal, at the band's edge or self-trapped. Each charge has the lowest sites, shape and spin that were found for it, so a level may join states on unlike sites. Levels are thermodynamic. Stable charges, structures and unlabelled values are HSE06's. A level at or just beyond an edge is of a localised state, and may lie inside the real gap, above all where HSE06's is too narrow. Another functional's values are for the same charges, from its own valence band, and may lie outside its own gap. They're left out where no such state was obtained in it, or its lowest isn't counted. A state isn't counted if a carrier has over 30% of its weight spread on the far half of the atoms, so shallow, hydrogen-like levels are missing, and such a donor or acceptor shows as charged across the gap. Nor is one in which the host breaks down at an extreme charge, by joining its anions with more holes than the parts bring or by further atoms leaving their sites, though most that have a milder charge's shape do count, as do most pairs with v_O at +2. Such states weren't searched in full. A state's energy is its cell's less the perfect cell's, with its electrons exchanged at the valence band's top and no reservoir for its atoms. Its nearest atoms are in Å from its middle. An atom's moment is the spin in its share of the cell, which can be a neighbour's dangling bond's. A small v is a vacancy.", "band_gap_eV": {"HSE06": 4.18, "PBE0": 4.9, "r2SCAN": 3.03}, "binding_energies": {"at_fixed_charge": [{"reaction": "Ge_Ga(+1) + Zn_Ga(+1) → Ge_Ga–Zn_Ga(+2)", "binding_eV": {"HSE06": -0.14, "PBE0": -0.14, "r2SCAN": -0.1}}, {"reaction": "Ge_Ga(+1) + Zn_Ga(0) → Ge_Ga–Zn_Ga(+1)", "binding_eV": {"HSE06": 0.24, "PBE0": 0.24, "r2SCAN": 0.21, "r2SCAN_in_the_large_cell": 0.21}}, {"reaction": "Ge_Ga(+1) + Zn_Ga(-1) → Ge_Ga–Zn_Ga(0)", "binding_eV": {"HSE06": 0.51, "PBE0": 0.51, "r2SCAN": 0.53, "r2SCAN_in_the_large_cell": 0.52}}], "by_fermi_level_in_HSE06": [{"fermi_level": "the host's own trapped hole's", "reaction": "Ge_Ga(+1) + Zn_Ga(+1) → Ge_Ga–Zn_Ga(+2)", "binding_eV": {"HSE06": -0.14}}, {"fermi_level": "mid-gap", "reaction": "Ge_Ga(+1) + Zn_Ga(-1) → Ge_Ga–Zn_Ga(0)", "binding_eV": {"HSE06": 0.51}}, {"fermi_level": "the conduction band's bottom", "reaction": "Ge_Ga(+1) + Zn_Ga(-1) → Ge_Ga–Zn_Ga(0)", "binding_eV": {"HSE06": 0.51}}], "between_neutral_defects_in_HSE06": {"binding_eV": {"HSE06": 3.72}, "with_their_carriers_in_the_crystal": ["Ge_Ga(+1)"]}, "further_apart_in_r2SCAN": {"charge": 0, "about": "Some pairings beyond nearest neighbours, on the nearest pair's kinds of site, each relaxed once at its spin, with no search. A negative energy means that it's bound more strongly.", "pairings": [{"sites_apart_Å": 4.34, "energy_above_the_nearest_pair_eV": {"r2SCAN": 0.25}}]}}, "stable_charges_in_HSE06": [2, 1, 0], "charge_transition_levels": [{"transition": "(+2/+1)", "above_valence_band_eV": {"HSE06": 0.29, "PBE0": 0.67, "r2SCAN": -0.33}, "below_conduction_band_in_HSE06_eV": 3.9}, {"transition": "(+1/0)", "above_valence_band_eV": {"HSE06": 0.71, "PBE0": 1.09, "r2SCAN": 0.08, "r2SCAN_in_the_large_cell": 0.1}, "below_conduction_band_in_HSE06_eV": 3.48}], "parts_alone": {"Ge_Ga": {"stable_charges_in_HSE06": [1], "charge_transition_levels": []}, "Zn_Ga": {"stable_charges_in_HSE06": [1, 0, -1], "charge_transition_levels": [{"transition": "(+1/0)", "above_valence_band_eV": {"HSE06": 0.67, "PBE0": 1.05, "r2SCAN": -0.02, "r2SCAN_in_the_large_cell": -0.01}, "below_conduction_band_in_HSE06_eV": 3.51}, {"transition": "(0/-1)", "above_valence_band_eV": {"HSE06": 0.98, "PBE0": 1.36, "r2SCAN": 0.4, "r2SCAN_in_the_large_cell": 0.41}, "below_conduction_band_in_HSE06_eV": 3.21}]}}, "states": [{"method": "HSE06", "charge": 2, "stable_for_fermi_levels_eV": [0.0, 0.29], "net_spin_μB": 2, "structure": "One Ge lies on a 4-fold site of Ga, with 4 O at 1.74 to 1.78 Å. One Zn lies on a 4-fold site of Ga, with 4 O at 1.87 to 1.96 Å. Those two atoms are 3.01 Å apart. Its largest moments, in μB, are 0.88 on O, 0.66 on O and 0.29 on O.", "energy_eV": {"HSE06": -46.936}, "of_which_Kumagai_Oba_correction_eV": 0.545, "nearest_atoms": ["Ge 0.03 1.50 -0.09", "Zn -0.03 -1.50 0.09", "O 1.02 0.10 0.21", "O 0.96 2.97 0.19", "O -0.42 1.49 -1.79", "O -1.27 1.50 1.13", "O -1.42 -1.55 1.34", "O 0.99 -3.13 0.44", "O -0.35 -1.56 -1.84", "O 0.48 -3.08 2.73"]}, {"method": "HSE06", "charge": 1, "stable_for_fermi_levels_eV": [0.29, 0.71], "net_spin_μB": 1, "structure": "One Ge lies on a 4-fold site of Ga, with 4 O at 1.73 to 1.78 Å. One Zn lies on a 4-fold site of Ga, with 4 O at 1.87 to 2.01 Å. Those two atoms are 3.00 Å apart. Its largest moments, in μB, are 0.71 on O and 0.23 on O.", "energy_eV": {"HSE06": -46.648}, "of_which_Kumagai_Oba_correction_eV": 0.131, "nearest_atoms": ["Ge 0.07 1.50 0.01", "Zn -0.07 -1.50 -0.01", "O 1.04 0.09 0.30", "O -0.40 1.50 -1.69", "O 1.00 2.98 0.27", "O -1.23 1.51 1.22", "O -0.43 -1.55 -1.84", "O -1.37 -1.54 1.40", "O 1.02 -3.11 0.49", "O 0.51 -3.07 2.84"], "next_state_found": {"method": "HSE06", "higher_by_eV": {"HSE06": 0.37}, "net_spin_μB": 1, "structure": "One Ge lies on a 4-fold site of Ga, with 4 O at 1.74 to 1.78 Å. One Zn lies on a 6-fold site of Ga, with 6 O at 2.00 to 2.10 Å. Those two atoms are 3.38 Å apart. Its largest moments, in μB, are 0.32 on O, 0.23 on O, 0.13 on O, 0.12 on Zn and 0.11 on O."}}, {"method": "HSE06", "charge": 0, "stable_for_fermi_levels_eV": [0.71, 4.18], "net_spin_μB": 0, "structure": "One Ge lies on a 4-fold site of Ga, with 4 O at 1.73 to 1.78 Å. One Zn lies on a 4-fold site of Ga, with 4 O at 1.91 to 1.98 Å. Those two atoms are 3.05 Å apart.", "energy_eV": {"HSE06": -45.941}, "of_which_Kumagai_Oba_correction_eV": 0, "nearest_atoms": ["Ge 0.03 -1.53 0.00", "Zn -0.03 1.53 0.00", "O 1.01 -0.13 0.30", "O -0.44 -1.54 -1.70", "O 0.95 -3.01 0.26", "O -1.28 -1.55 1.21", "O -0.48 1.50 -1.85", "O 1.05 3.08 0.33", "O -1.40 1.50 1.39"], "next_state_found": {"method": "HSE06", "higher_by_eV": {"HSE06": 0.06}, "net_spin_μB": 0, "structure": "One Ge lies on a 4-fold site of Ga, with 4 O at 1.73 to 1.78 Å. One Zn lies on a 6-fold site of Ga, with 6 O at 2.00 to 2.20 Å. Those two atoms are 3.39 Å apart."}}], "search": {"charges_tried": [-2, -1, 0, 1, 2], "r2SCAN_relaxations_in_the_small_cell": 401, "r2SCAN_relaxations_in_the_main_cell": 26, "HSE06_relaxations": 13}, "host_crystal": {"lattice": "relaxed in r²SCAN", "primitive_cell_Å": ["0.0000 3.0389 0.0000", "-1.3883 0.0000 5.6397", "6.1273 -1.5195 0.0024"], "atoms_Å": ["Ga 0.7000 0.0000 1.6630", "Ga 4.0390 1.5195 3.9792", "Ga 3.9246 0.0000 1.0480", "Ga 0.8144 1.5195 4.5941", "O 1.1667 0.0000 3.4363", "O 3.5723 1.5195 2.2059", "O 2.0360 0.0000 0.3591", "O 2.7030 1.5195 5.2830", "O 5.0319 0.0000 4.2674", "O -0.2929 1.5195 1.3748"], "static_permittivity_in_r2SCAN_xx_yy_zz": [10.2, 10.4, 12.2], "supercells": {"small": {"atoms": 80, "nearest_image_Å": 9.5}, "main": {"atoms": 170, "nearest_image_Å": 12.6, "matrix": [[-2, -2, -1], [-4, 1, 0], [1, -1, -2]], "k_point": [0.23, -0.188, -0.083]}, "large": {"atoms": 340, "nearest_image_Å": 16.3}}}, "notes_on_the_results": {"notes_with_values_in_HSE06_unless_they_name_another_method": ["In HSE06 the host traps a hole by itself, 0.24 eV from the band's edge, so a further one that a defect holds no more than 0.05 eV deeper isn't counted."]}, "run_times": ["search of many r²SCAN relaxations, four at a time, in the small cell, 8 runs (80 atoms): 769 to 2,081 s each on 16 vCPUs (AMD EPYC, Intel Xeon).", "r²SCAN relaxation, in the main cell, 28 runs: 52 to 577 s each on 8 vCPUs (AMD EPYC, Intel Xeon).", "HSE06 band edges, in the primitive cell (10 atoms): 16 s on 32 vCPUs (AMD EPYC).", "r²SCAN band edges, in the primitive cell, 2 runs (10 atoms): 4 to 44 s each on 32 vCPUs (AMD EPYC).", "HSE06 relaxation, in the main cell, 14 runs: 7 to 28 s each on one H100.", "r²SCAN relaxation, in the large cell: 58 s on 32 vCPUs (AMD EPYC).", "r²SCAN relaxation, in the large cell, 3 runs: 7 to 14 s each on one H100.", "PBE0 relaxation, in the main cell, 4 runs: 6 to 14 s each on one H100.", "PBE0 band edges, in the primitive cell (10 atoms): 13 s on 32 vCPUs (AMD EPYC)."]}